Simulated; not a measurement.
{"formula": "LaCrO3", "space_group": "Pm-3m", "property": "surface energy and band edges", "of": {"face": "(2 1 0)", "terminations": ["CrO2, with LaO at 0.87 Å beneath it as cut", "LaO, with CrO2 at 0.87 Å beneath it as cut"]}, "method": {"name": "r²SCAN+U (U = 1 eV on Cr) on a slab, with HSE06 for the band edges that are marked so", "program": "dft"}, "notes": ["The cut breaks 29.8 La–O (2.74 Å) and 8.9 Cr–O (1.94 Å) bonds per nm², for the two new faces together.", "The slab's two sides differ, so its energy and stress are their means, and any pair of numbers is in the order of the terminations.", "With a U, the d or f electrons at a face may have several states, and no other was sought.", "The slab is bare and stoichiometric. A learned potential (PET-OMat) chose its cut and starting positions, from which r²SCAN+U relaxed it, with its middle held.", "The remaining notes are on the crystal's structure and ground state.", "A real form can lie above another if it is made at high pressure or temperature. DFT can also misrank two forms, as r²SCAN puts rutile above anatase, and hcp Co above bcc.", "In our tests on oxides, the gap in r²SCAN with a U missed measured ones by 0.5 eV on average, and was about as often too wide as too narrow.", "r²SCAN+U can choose the wrong magnetic order, or give one to a crystal that really has none."], "caution": "Some of these results are doubtful; see the notes after them.", "values": {"mean_surface_energy_J_per_m2": null, "ionisation_energy_eV": null, "electron_affinity_eV": null}, "structure": {"cell": {"a": 3.875}, "sites": [["La", "1a", 0, 0, 0], ["Cr", "1b", 0.5, 0.5, 0.5], ["O", "3c", 0, 0.5, 0.5]], "relaxed_in": "r²SCAN+U (U = 1 eV on Cr)", "starting_structure": "a calculated one from the Materials Project", "slab": {"atoms": 90, "thickness_A": 15.6, "surface_cell": {"a": 7.75, "b": 9.49, "gamma": 114.1}}}, "ground_state": {"method": "r²SCAN+U", "program": "dft", "energy_above_hull_meV_per_atom": 40, "magnetic_order": "antiferromagnetic"}, "notes_on_the_results": {"notes": ["The slab, or the cell that it's set against, may not have kept the crystal's state of spins and orbitals, since the slab has under a quarter of that cell's gap. So its figures are unreliable, and none is given as a value.", "The remaining notes are on the crystal's structure and ground state.", "The crystal lies 40 meV per atom above another structure of this formula, a measured one (COD 2104121) in space group Pnma."], "on_the_method": {"known_error": "None applies, since it gives no value."}}, "run_times": {"this_property": ["The learned potential PET-OMat, first guess at the structure, which DFT may not use (10 atoms): 8 s on 4 vCPUs (AMD EPYC).", "The learned potential PET-OMat, screening and relaxations of candidate slabs, 3 runs (at most 96 atoms): from 54 s (1 face) to 3.0 min (7 faces) on 16 vCPUs, summing to 5.4 min.", "r²SCAN+U relaxation in a fixed cell, 9 runs (spin-polarised, cell with vacuum): from 29 s (60 atoms, 9 k-points, 5 steps) to 18 min (90 atoms, 25 k-points, 9 steps) on 16 vCPUs, summing to 40 min.", "r²SCAN+U single point, 15 runs (spin-polarised): from 17 s (60 atoms, 4 k-points, cell with vacuum) to 22 min (90 atoms, 49 k-points, cell with vacuum) on 16 vCPUs, summing to 40 min.", "r²SCAN+U single point, 4 runs (10 atoms, spin-polarised): from 7 s (320 k-points) to 16 s (126 k-points) on 4 vCPUs (AMD EPYC), summing to 38 s.", "r²SCAN+U single point with band energies, 3 runs (spin-polarised, cell with vacuum): from 2.0 min (90 atoms, 9 k-points, bands at 17 k-points) to 3.3 min (110 atoms, 8 k-points, bands at 22 k-points) on 16 vCPUs, summing to 8.1 min.", "r²SCAN+U single point with band energies (10 atoms, 4×4×4 k-mesh, bands at 1 k-point, spin-polarised): 4 s on 4 vCPUs (AMD EPYC).", "HSE06 single point (10 atoms, 4×4×4 k-mesh, spin-polarised): 9 s on 16 vCPUs (AMD EPYC).", "HSE06 single point, 4 runs (spin-polarised, cell with vacuum): from 2.5 min (40 atoms, 6 k-points) to 20 min (60 atoms, 9 k-points) on 16 vCPUs (Intel Xeon), summing to 34 min.", "Together these used 34 vCPU-hours.", "These runs were for 4 cuts of its faces together."]}}